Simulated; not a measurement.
{"series": "W (in place of Cu) paired with another guest in Cu", "what_changes": "the other guest", "about": "These values are gathered from the members' own records, and the series may have further members that aren't given here. A pair of members is compared in the methods that have both. The methods disagree on it if two put it in opposite orders, each by more than any stated margin, and it's otherwise too close to tell if one is within that margin. Signs are counted likewise. A percentage is null where the mean size is within the margin. Agreement between methods doesn't show that they're right.", "quantities": [{"quantity": "the greatest binding energy among the forms calculated, positive where the two attract, in eV", "methods_and_checks": ["Plane-wave PAW DFT in VASP 6.6.1, at 0 K and with no zero-point energy, in one periodic supercell of the ideal crystal. The learned potential PET-MAD proposed starts, and r²SCAN relaxed them. PBEsol and RPBE are single points on those structures, scaled to each one's own volume, and might themselves prefer others. All three share r²SCAN's corrections for a denser k-mesh and for elastic images. Against five measured pairs of substitutional metals in Cu and Ag, r²SCAN's mean error is 0.03 eV (29%), and it missed our mark on their differences, so close members may be out of order. It binds six measured pairs with interstitial guests in Nb and Ta 8 to 80% too weakly, which met our mark for two interstitials, and missed it for an interstitial with a substitutional guest. Compounds haven't been checked. In three tests in Al and Cu, a larger cell moved r²SCAN's values by 0.001 to 0.08 eV (2 to 60%)."], "members": [{"member": "Al (in place of Cu)", "note": "r²SCAN's are 2.66 Å apart. Its own record lists doubts.", "r²SCAN": 0.043, "PBEsol": 0.041, "RPBE": 0.098}, {"member": "B (between the sites)", "note": "r²SCAN's are 2.04 Å apart. Its own record lists doubts.", "r²SCAN": 0.578, "PBEsol": 0.524, "RPBE": 0.67}, {"member": "C (between the sites)", "note": "r²SCAN's are 1.90 Å apart.", "r²SCAN": 1.232, "PBEsol": 1.163, "RPBE": 1.3}, {"member": "Cl (in place of Cu)", "note": "r²SCAN's are 4.55 Å apart.", "r²SCAN": 0.099, "PBEsol": 0.101, "RPBE": 0.106}, {"member": "F (in place of Cu)", "note": "r²SCAN's are 2.07 Å apart.", "r²SCAN": 0.165, "PBEsol": 0.202, "RPBE": 0.175}, {"member": "H (between the sites)", "note": "r²SCAN's are 1.88 Å apart. Its own record lists doubts.", "r²SCAN": 0.142, "PBEsol": 0.12, "RPBE": 0.198}, {"member": "N (between the sites)", "note": "r²SCAN's are 1.86 Å apart.", "r²SCAN": 1.356, "PBEsol": 1.316, "RPBE": 1.413}, {"member": "O (between the sites)", "note": "r²SCAN's are 1.90 Å apart.", "r²SCAN": 0.659, "PBEsol": 0.695, "RPBE": 0.726}, {"member": "P (in place of Cu)", "note": "r²SCAN's are 2.44 Å apart.", "r²SCAN": 0.377, "PBEsol": 0.369, "RPBE": 0.412}, {"member": "S (in place of Cu)", "note": "r²SCAN's are 2.38 Å apart. Its own record lists doubts.", "r²SCAN": 0.222, "PBEsol": 0.251, "RPBE": 0.263}, {"member": "W (in place of Cu)", "note": "r²SCAN's are 2.48 Å apart. Its own record lists doubts.", "r²SCAN": 1.054, "PBEsol": 0.994, "RPBE": 1.092}], "agreement": {"margin": 0.02, "all methods": {"on_each_member's_sign": {"agree": 11, "disagree": 0}, "on_each_pair's_order": {"agree": 52, "disagree": 1, "too_close_to_tell": 2}}, "PBEsol against r²SCAN": {"on_each_member's_sign": {"agree": 11, "disagree": 0}, "on_each_pair's_order": {"agree": 54, "disagree": 0, "too_close_to_tell": 1}, "mean_difference": -0.0137, "mean_absolute_difference_as_percent_of_the_mean_size": 6.1, "mean_absolute_difference_in_changes_between_members_as_percent_of_their_mean_size": 8.3}, "RPBE against r²SCAN": {"on_each_member's_sign": {"agree": 11, "disagree": 0}, "on_each_pair's_order": {"agree": 53, "disagree": 1, "too_close_to_tell": 1}, "mean_difference": 0.0478, "mean_absolute_difference_as_percent_of_the_mean_size": 8.9, "mean_absolute_difference_in_changes_between_members_as_percent_of_their_mean_size": 5.3}}}, {"quantity": "the binding energy of the closest form calculated (r²SCAN's lowest of any within 0.15 Å of the least distance), positive where the two attract, in eV", "methods_and_checks": ["Plane-wave PAW DFT in VASP 6.6.1, at 0 K and with no zero-point energy, in one periodic supercell of the ideal crystal. The learned potential PET-MAD proposed starts, and r²SCAN relaxed them. PBEsol and RPBE are single points on those structures, scaled to each one's own volume, and might themselves prefer others. All three share r²SCAN's corrections for a denser k-mesh and for elastic images. Against five measured pairs of substitutional metals in Cu and Ag, r²SCAN's mean error is 0.03 eV (29%), and it missed our mark on their differences, so close members may be out of order. It binds six measured pairs with interstitial guests in Nb and Ta 8 to 80% too weakly, which met our mark for two interstitials, and missed it for an interstitial with a substitutional guest. Compounds haven't been checked. In three tests in Al and Cu, a larger cell moved r²SCAN's values by 0.001 to 0.08 eV (2 to 60%)."], "members": [{"member": "Al (in place of Cu)", "note": "r²SCAN's are 2.66 Å apart. Its own record lists doubts.", "r²SCAN": 0.043, "PBEsol": 0.012, "RPBE": 0.098}, {"member": "B (between the sites)", "note": "r²SCAN's are 2.04 Å apart. Its own record lists doubts.", "r²SCAN": 0.578, "PBEsol": 0.524, "RPBE": 0.67}, {"member": "C (between the sites)", "note": "r²SCAN's are 1.90 Å apart.", "r²SCAN": 1.232, "PBEsol": 1.163, "RPBE": 1.3}, {"member": "Cl (in place of Cu)", "note": "r²SCAN's are 2.47 Å apart.", "r²SCAN": -0.08, "PBEsol": -0.026, "RPBE": -0.071}, {"member": "F (in place of Cu)", "note": "r²SCAN's are 2.07 Å apart.", "r²SCAN": 0.165, "PBEsol": 0.202, "RPBE": 0.175}, {"member": "H (between the sites)", "note": "r²SCAN's are 1.88 Å apart. Its own record lists doubts.", "r²SCAN": 0.142, "PBEsol": 0.12, "RPBE": 0.198}, {"member": "N (between the sites)", "note": "r²SCAN's are 1.86 Å apart.", "r²SCAN": 1.356, "PBEsol": 1.316, "RPBE": 1.413}, {"member": "O (between the sites)", "note": "r²SCAN's are 1.90 Å apart.", "r²SCAN": 0.659, "PBEsol": 0.695, "RPBE": 0.726}, {"member": "P (in place of Cu)", "note": "r²SCAN's are 2.44 Å apart.", "r²SCAN": 0.377, "PBEsol": 0.369, "RPBE": 0.412}, {"member": "S (in place of Cu)", "note": "r²SCAN's are 2.38 Å apart. Its own record lists doubts.", "r²SCAN": 0.222, "PBEsol": 0.251, "RPBE": 0.263}, {"member": "W (in place of Cu)", "note": "r²SCAN's are 2.48 Å apart. Its own record lists doubts.", "r²SCAN": 1.054, "PBEsol": 0.994, "RPBE": 1.092}], "agreement": {"margin": 0.02, "all methods": {"on_each_member's_sign": {"agree": 10, "disagree": 0, "too_close_to_tell": 1}, "on_each_pair's_order": {"agree": 54, "disagree": 1}}, "PBEsol against r²SCAN": {"on_each_member's_sign": {"agree": 10, "disagree": 0, "too_close_to_tell": 1}, "on_each_pair's_order": {"agree": 55, "disagree": 0}, "mean_difference": -0.0116, "mean_absolute_difference_as_percent_of_the_mean_size": 7.4, "mean_absolute_difference_in_changes_between_members_as_percent_of_their_mean_size": 9.0}, "RPBE against r²SCAN": {"on_each_member's_sign": {"agree": 11, "disagree": 0}, "on_each_pair's_order": {"agree": 54, "disagree": 1}, "mean_difference": 0.048, "mean_absolute_difference_as_percent_of_the_mean_size": 8.9, "mean_absolute_difference_in_changes_between_members_as_percent_of_their_mean_size": 5.0}}}]}